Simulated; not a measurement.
{"formula": "Bi2Ga2Al2O9", "space_group": "Pbam", "property": "elastic stiffness", "method": {"name": "r²SCAN, from the stresses under strains of about 1% with the atoms relaxed, at 0 K", "program": "dft", "known_error": "In our tests of r²SCAN on semiconductors and insulators without moments, the bulk modulus was typically 6% from the measured one (167 crystals), and the shear modulus 4%, mostly too high (57)."}, "notes": ["The constants are the independent ones, in Voigt's notation, with x along a and y in the plane of a and b.", "The first three moduli are a polycrystal's, as Hill's means of Reuss's and Voigt's bounds, and they give the sound speeds and the Debye temperature. The hydrostatic bulk modulus is a single crystal's, in the limit of zero pressure. The minimum conductivity is Cahill's estimate of what vibrations alone would carry in the same solid fully disordered, at high temperature, and isn't the crystal's.", "An elastically stable crystal can still have unstable vibrations.", "The values leave out spin–orbit coupling.", "The remaining notes are on the crystal's structure and ground state.", "With spin–orbit coupling a gap in r²SCAN is usually too narrow, so it needn't be nearer the real one than the gap without."], "caution": "The crystal's structure or ground state is in some doubt; see the notes after the results.", "structure": {"cell": {"a": 7.866, "b": 8.198, "c": 5.763}, "sites": [["Bi", "4g", 0.1695, 0.3347, 0], ["Ga", "4h", 0.1527, 0.6648, 0.5], ["Al", "4e", 0, 0, 0.2578], ["O", "2d", 0, 0.5, 0.5], ["O", "4g", 0.1407, 0.0715, 0], ["O", "4h", 0.1284, 0.0893, 0.5], ["O", "8i", 0.1294, 0.8001, 0.2438]], "relaxed_in": "r²SCAN", "starting_structure": "a calculated one from the Materials Project"}, "values": {"bulk_modulus_GPa": 117, "shear_modulus_GPa": 67.6, "young_modulus_GPa": 170, "poisson_ratio": 0.26, "elastically_stable": true, "elastic_constants_GPa": {"C11": 173, "C12": 91.5, "C13": 60.8, "C22": 191, "C23": 71.8, "C33": 242, "C44": 78.8, "C55": 52.3, "C66": 92.7}, "density_g_per_cm3": 6.75, "hydrostatic_bulk_modulus_GPa": 116, "bulk_modulus_bounds_GPa": [116, 117], "shear_modulus_bounds_GPa": [64.9, 70.2], "universal_anisotropy_index": 0.42, "bulk_over_shear_modulus": 1.73, "young_moduli_along_x_y_z_GPa": [126, 135, 210], "linear_compressibilities_along_x_y_z_per_TPa": [3.53, 2.62, 2.47], "longitudinal_sound_speed_km_per_s": 5.53, "transverse_sound_speed_km_per_s": 3.16, "mean_sound_speed_km_per_s": 3.51, "debye_temperature_K": 452, "minimum_lattice_thermal_conductivity_W_per_m_K": 1.2}, "ground_state": {"method": "r²SCAN", "program": "dft", "energy_above_hull_meV_per_atom": 0, "magnetic_order": "none"}, "notes_on_the_results": {"notes": ["The remaining notes are on the crystal's structure and ground state.", "Learned potentials relaxed some other structures of this formula and put them higher, and DFT didn't calculate them, so one may still be lower.", "Without spin–orbit coupling, a wide gap in r²SCAN of an oxide of Bi is typically within about 10% of the measured edge of absorption."]}, "run_times": {"this_property": ["r²SCAN relaxation in a fixed cell for the elastic constants, 7 runs (30 atoms, 48 k-points): from 12 s (2 steps) to 26 s (5 steps) on 16 vCPUs (AMD EPYC), summing to 2.6 min."]}}